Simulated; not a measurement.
{"formula": "PdS", "space_group": "P4_2/m", "property": "point defect", "of": {"defect": "O on S's site"}, "method": {"name": "HSE06 supercell at one k-point, with the atoms held where r²SCAN left them after a search in PBEsol, and corrected for its size", "program": "VASP 6.6.1, with our DFT code for the band gap and the permittivities, and pydefect 0.10.1 for the correction", "known_error": "This sort of defect wasn't checked systematically, but donors' levels deeper than 0.1 eV were 0.3 eV from measured ones on average, and anion vacancies' 0.5 eV."}, "notes": ["Charges from +2 to −2 were calculated, in a supercell of 64 atoms whose images lie 11.3 Å apart. There, at one mean-value k-point, away from Γ, VASP relaxed 14 defect structures with PBEsol, and then, with r²SCAN, the best at each charge that the defect held. A relaxation stops, often at its first step in the second functional, once it is predicted to gain under 4 meV more in the first or 8 meV in the second, and that gain is counted. One that runs out of steps may have up to 50 meV left. The size correction (after Kumagai and Oba) uses a static permittivity of 18 to 20 by axis, from our DFT code's perturbation theory with r²SCAN. That functional gives this crystal a direct gap of only 0.29 eV, so the permittivity is a rough one, from a coarse k-mesh that avoids the points of high symmetry.", "VASP then ran HSE06 on one of the defect's structures and on the perfect cell, with the atoms held. Those are the states that were stable in r²SCAN or might become so, and the hybrid hasn't tested any other charge. The valence-band top is the perfect cell's highest level, moved by r²SCAN's step from its k-point to the true top, and the gap of 0.9 eV is HSE06's by our DFT code.", "An electron that might trap itself beside it wasn't sought. Only the nearest neighbours are listed, so longer bonds may be left out."], "caution": "The crystal's structure or ground state is in some doubt; see the notes after the results.", "values": {"host_band_gap_eV": 0.85, "stable_charges": [0], "transition_levels": []}, "structure": {"cell": {"a": 6.474, "c": 6.636}, "sites": [["Pd", "2c", 0, 0.5, 0], ["Pd", "2e", 0, 0, 0.25], ["Pd", "4j", 0.4681, 0.2573, 0], ["S", "8k", 0.193, 0.3079, 0.2287]], "relaxed_in": "r²SCAN", "starting_structure": "a measured one from the Crystallography Open Database"}, "ground_state": {"method": "r²SCAN", "program": "our DFT code", "energy_above_hull_meV_per_atom": 0, "magnetic_order": "none"}, "notes_on_the_results": {"notes": ["The defect is neutral at every Fermi level, with no level found in the gap. No positive state was found to be stable in the gap. No negative state was found to be stable in the gap.", "Counting from the valence-band top, the study from r²SCAN's energies, in the same gap, has no level in the gap.", "At a charge of 0, it has 4 Pd at 2.16 to 2.24 Å, where S had 4 Pd at 2.33 to 2.36 Å.", "The remaining notes are on the crystal's structure and ground state.", "In r²SCAN, a gap as narrow as this crystal's is often half the real one, or less."]}, "run_times": {"this_property": ["Our DFT code, r²SCAN single point (16 atoms, 36 k-points): 7 s on 4 vCPUs (Intel Xeon 6975P-C).", "Our DFT code, HSE06 single point with band energies (16 atoms, 54 k-points, bands at 4 k-points): 82 s on 16 vCPUs (AMD EPYC).", "Our DFT code, HSE06 single point (16 atoms, 54 k-points): 77 s on 16 vCPUs (Intel Xeon).", "Our DFT code, r²SCAN single point with band energies (16 atoms, 5×5×5 k-mesh, bands at 4 k-points): 16 s on 4 vCPUs (Intel Xeon Platinum 8488C).", "Our DFT code, r²SCAN DFPT permittivity and Born charges with their ground state (16 atoms, 32 k-points): 11 min on 4 vCPUs (Intel Xeon Platinum 8488C).", "Our DFT code, r²SCAN DFPT Γ-point phonons with their ground state (16 atoms, 32 k-points): 68 min on 4 vCPUs (Intel Xeon Platinum 8259CL).", "pydefect, finite-size charge corrections, 14 runs: 2 to 3 s each on 4 vCPUs (AMD EPYC), summing to 33 s.", "Its runs, timed or not, include those on the perfect crystal, and the semilocal search for the defect's structures."]}}